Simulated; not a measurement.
{"material": "amorphous Hf₇₉Si₂₁ oxynitride with 14% N", "family": "amorphous high-κ oxides", "design": {"base": "Hf", "second": "Si", "second_percent": 21, "third": null, "third_percent": 0, "fourth": null, "fourth_percent": 0, "nitrogen": 14}, "nominal_atomic_percent": {"Hf": 27.53, "N": 9.12, "O": 56.03, "Si": 7.32}, "method": "One cell of this glass, which learned potentials quenched from the melt and DFT then relaxed. One cell's values scatter about the glass's. Springs kept the hot anions from pairing. So fast a quench leaves more disorder than a real glass has, and the composition may really crystallise or unmix. VASP then calculated the cells in r²SCAN+rVV10 at one k-point, without spin. A cell counts as relaxed if no force is over 0.15 eV/Å. A learned potential proposes how the ions follow a strain or a field, and directions in which it slides are pinned. That can leave one cell's modulus a fifth too high. The moduli are Voigt's averages, an upper bound. Neighbours are counted within 1.32 times the cation's usual distance to its three nearest anions, and their means are over the cations. The mean bond length averages each kind of bond's median. The formation energy is from the elements' crystals and molecules, whose runs had their own cutoff and k-meshes, with no correction. The electrons' responses are plain r²SCAN's. The spectrum is of independent electrons on a finer mesh, with the empty bands raised by HSE06's shift. Tauc's line is fitted where α is 30,000 to 200,000 per cm, and no gap is given where it ends well below the cells' lowest transitions. The index is at 633 nm, from ε∞ in a finite field, with that spectrum's dispersion.", "check_against_measurements": {"summary": "Against measurements on dense films and bulk glasses of oxides and oxynitrides, this method's mean error, and its root-mean-square error in a change, were: density 1% low and 5% (45 cases); Young's modulus 18% low and 21% (29 cases); index 1% high and 3% (34 cases); dielectric constant κ 3% low and 37% (76 cases); Tauc gap 13% low and 23% (31 cases, and 1 with no value). Over amorphous materials of all sorts, they were 1% high and 2% for 50 bond lengths, and 1% high and 13% for 53 coordination numbers. No formation energy or thermal conductivity was compared.", "properties": {"density": {"bar": "met", "least_change_taken_as_resolved": "12%"}, "Young's modulus": {"bar": "missed, with an error in a change of 21% (23% among films), against a bar of 11% and 64% for predicting no change", "least_change_taken_as_resolved": "26%"}, "refractive index": {"bar": "missed, with an error in a change of 4.1% among films, against a bar of 3.5% and 19% for predicting no change", "least_change_taken_as_resolved": "7%"}, "dielectric constant κ": {"bar": "missed, with an error in a change of 37% (45% among films), against a bar of 15% and 90% for predicting no change", "least_change_taken_as_resolved": "57%"}, "Tauc gap": {"bar": "missed, with an error in a change of 23%, against a bar of 9% and 39% for predicting no change", "least_change_taken_as_resolved": "26%"}, "mean bond length": {"bar": "missed, with an error in a change of 2.7% among films, against a bar of 2% and 22% for predicting no change", "least_change_taken_as_resolved": "4%"}, "mean coordination number": {"bar": "missed, with an error in a change of 13% (15% among films), against a bar of 10% and 69% for predicting no change", "least_change_taken_as_resolved": "17%"}}}, "atoms_in_the_cell": {"Hf": 28, "N": 10, "O": 55, "Si": 7}, "density_g_per_cm3": 8.446, "youngs_modulus_gpa": 139.6, "mean_coordination": 5.943, "mean_bond_length_angstrom": 2.053, "formation_energy_ev_per_atom": -3.233, "static_dielectric_constant": 16.88, "refractive_index": 2.111, "tauc_gap_ev": 4.386, "bulk_modulus_gpa": 151.288, "shear_modulus_gpa": 51.849, "electronic_dielectric_constant": 4.303, "hse06_gap_between_levels_at_gamma_ev": 4.232, "failures": [], "structure_from_the_learned_potential": {"cubic_cell_side_angstrom": 10.716, "positions_angstrom": {"Hf": [[10.161, 0.905, 0.294], [0.088, 4.254, 4.395], [6.036, 8.218, 8.18], [7.687, 2.155, 5.55], [1.175, 4.085, 8.85], [3.356, 6.037, 6.344], [2.431, 3.244, 0.831], [8.874, 8.682, 1.176], [0.069, 6.505, 6.62], [3.902, 2.69, 4.718], [6.305, 6.583, 1.139], [7.402, 0.818, 2.729], [9.048, 3.26, 8.008], [0.778, 8.707, 9.969], [3.27, 5.533, 2.919], [7.167, 0.345, 9.016], [8.946, 6.306, 9.287], [3.538, 6.234, 9.696], [4.381, 2.22, 8.371], [10.073, 9.321, 4.161], [0.372, 1.372, 5.799], [9.732, 9.665, 7.412], [5.253, 10.378, 5.659], [7.36, 4.146, 3.077], [7.394, 2.979, 0.052], [3.209, 8.834, 3.056], [5.743, 7.346, 4.441], [0.328, 6.025, 1.697]], "N": [[9.617, 5.773, 5.138], [6.069, 2.072, 9.545], [10.212, 5.06, 8.062], [0.617, 2.339, 7.674], [6.167, 3.505, 4.792], [1.794, 2.191, 4.525], [0.235, 10.565, 9.081], [9.506, 4.889, 2.721], [7.287, 6.264, 3.495], [9.798, 7.607, 2.86]], "O": [[2.32, 5.546, 8.127], [4.524, 1.591, 6.317], [3.377, 9.738, 5.594], [1.347, 8.825, 4.334], [6.245, 2.573, 1.976], [7.4, 3.915, 6.951], [9.422, 0.08, 5.718], [8.976, 2.019, 9.641], [4.894, 6.672, 2.568], [5.683, 10.451, 7.668], [0.106, 0.463, 3.768], [8.616, 9.974, 2.808], [7.486, 6.862, 8.19], [8.199, 4.412, 9.57], [3.595, 7.149, 4.583], [2.024, 7.095, 2.33], [5.402, 6.826, 10.133], [1.883, 7.686, 6.631], [4.67, 1.237, 3.551], [1.376, 5.242, 5.68], [9.707, 2.93, 5.711], [5.856, 9.554, 9.947], [5.119, 9.176, 3.799], [3.148, 3.518, 9.474], [2.476, 7.805, 10.013], [9.871, 8.29, 5.905], [0.975, 1.924, 1.815], [0.868, 4.704, 0.05], [6.102, 8.516, 6.099], [3.767, 1.732, 0.726], [6.89, 0.511, 4.731], [8.089, 7.001, 0.291], [8.469, 10.283, 10.619], [5.606, 5.941, 5.943], [1.061, 2.106, 10.146], [8.328, 2.411, 3.656], [5.791, 0.321, 1.482], [3.409, 5.166, 0.807], [3.781, 3.301, 2.572], [0.055, 9.725, 0.926], [1.062, 10.254, 6.558], [4.684, 4.017, 7.201], [6.905, 4.684, 1.153], [4.327, 7.122, 7.871], [6.702, 8.626, 1.516], [4.064, 9.013, 1.235], [2.864, 0.903, 8.562], [3.61, 4.664, 4.756], [2.488, 10.668, 2.807], [10.366, 7.866, 8.402], [1.42, 4.573, 2.746], [10.415, 7.25, 0.139], [8.58, 1.773, 1.295], [8.066, 1.425, 7.427], [7.962, 9.386, 8.107]], "Si": [[1.289, 1.164, 8.762], [5.992, 4.395, 6.243], [1.956, 9.097, 5.839], [1.457, 1.133, 3.156], [4.732, 1.837, 2.015], [8.989, 6.311, 3.653], [5.51, 9.551, 0.829]]}}, "structure_relaxed_by_dft": {"cubic_cell_side_angstrom": 10.691, "positions_angstrom": {"Hf": [[10.153, 0.927, 0.321], [0.123, 4.247, 4.371], [6.01, 8.137, 8.193], [7.751, 2.062, 5.593], [1.173, 4.069, 8.82], [3.349, 6.015, 6.316], [2.407, 3.277, 0.851], [8.824, 8.672, 1.163], [0.081, 6.521, 6.609], [3.937, 2.678, 4.673], [6.266, 6.542, 1.126], [7.281, 0.785, 2.774], [9.022, 3.286, 8.033], [0.78, 8.687, 9.947], [3.268, 5.544, 2.923], [7.091, 0.302, 9.005], [8.932, 6.312, 9.277], [3.528, 6.12, 9.644], [4.382, 2.232, 8.372], [10.013, 9.311, 4.135], [0.387, 1.397, 5.775], [9.652, 9.714, 7.405], [5.211, 10.35, 5.656], [7.366, 4.106, 3.088], [7.422, 2.975, 0.077], [3.201, 8.836, 3.119], [5.753, 7.327, 4.448], [0.345, 6.04, 1.686]], "N": [[9.611, 5.775, 5.126], [6.106, 2.097, 9.507], [10.196, 5.061, 8.042], [0.649, 2.341, 7.646], [6.17, 3.448, 4.786], [1.787, 2.221, 4.478], [0.236, 10.568, 9.079], [9.509, 4.859, 2.718], [7.278, 6.239, 3.48], [9.764, 7.593, 2.836]], "O": [[2.268, 5.535, 8.046], [4.459, 1.573, 6.291], [3.322, 9.724, 5.428], [1.302, 8.793, 4.304], [6.236, 2.559, 1.952], [7.364, 3.803, 6.954], [9.379, 0.145, 5.668], [9.085, 2.164, 9.715], [4.904, 6.655, 2.601], [5.631, 10.491, 7.668], [0.11, 0.458, 3.751], [8.537, 9.941, 2.807], [7.465, 6.812, 8.149], [8.148, 4.45, 9.539], [3.602, 7.15, 4.583], [2.013, 7.089, 2.361], [5.376, 6.787, 10.081], [1.89, 7.699, 6.619], [4.752, 1.213, 3.513], [1.389, 5.273, 5.615], [9.711, 2.951, 5.695], [5.789, 9.49, 9.91], [5.158, 9.168, 3.789], [3.193, 3.634, 9.46], [2.423, 7.679, 9.982], [9.828, 8.321, 5.901], [0.941, 1.926, 1.795], [0.909, 4.733, 0.049], [6.01, 8.494, 6.133], [3.738, 1.747, 0.665], [6.88, 0.457, 4.8], [8.038, 6.99, 0.282], [8.449, 10.247, 10.54], [5.621, 5.903, 5.924], [1.111, 2.14, 10.119], [8.29, 2.344, 3.676], [5.738, 0.32, 1.411], [3.463, 5.17, 0.849], [3.781, 3.249, 2.557], [0.043, 9.7, 0.935], [1.039, 10.251, 6.54], [4.673, 3.995, 7.187], [6.912, 4.669, 1.173], [4.301, 7.048, 7.848], [6.655, 8.594, 1.491], [4.012, 8.964, 1.261], [2.879, 0.917, 8.555], [3.627, 4.64, 4.736], [2.508, 10.681, 2.792], [10.319, 7.892, 8.38], [1.449, 4.547, 2.689], [10.366, 7.238, 0.134], [8.521, 1.681, 1.327], [8.198, 1.341, 7.507], [7.885, 9.325, 8.066]], "Si": [[1.299, 1.172, 8.749], [5.987, 4.353, 6.225], [1.914, 9.091, 5.805], [1.447, 1.145, 3.135], [4.716, 1.82, 1.955], [8.978, 6.289, 3.634], [5.446, 9.503, 0.82]]}}, "run_times": ["melt and quench on the learned potential PET-MAD-S 1.6 (with VASP's single points, to correct its pressure), 6 runs (95 to 106 atoms): 6,782 to 10,440 s each on 4 vCPUs (AMD EPYC).", "r²SCAN+rVV10 relaxation in VASP, 6 runs (95 to 106 atoms): 364 to 856 s each on 16 vCPUs (AMD EPYC, Intel Xeon).", "r²SCAN response to a field in VASP, 4 runs (95 to 106 atoms): 790 to 1,840 s each on 16 vCPUs (AMD EPYC, Intel Xeon).", "r²SCAN+rVV10 force constants in VASP, 4 runs (95 to 106 atoms): 493 to 1,066 s each on 16 vCPUs (AMD EPYC, Intel Xeon).", "r²SCAN+rVV10 elastic constants in VASP, with no result: 1,617 s on 16 vCPUs (AMD EPYC).", "HSE06 levels in VASP, 4 runs (95 to 106 atoms): 214 to 292 s each on 16 vCPUs (AMD EPYC, Intel Xeon).", "r²SCAN optical spectrum in VASP, 4 runs (95 to 106 atoms): 428 to 886 s each on 16 vCPUs (AMD EPYC, Intel Xeon).", "r²SCAN+rVV10 elastic constants in VASP, 5 runs (95 to 103 atoms): 1,008 to 1,454 s each on 16 vCPUs (AMD EPYC, Intel Xeon)."]}